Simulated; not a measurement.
{"formula": "CdMnInCl5", "space_group": "C2/c", "property": "magnetic ground state among collinear orders", "method": {"name": "r²SCAN+U+rVV10 (U = 1.7 eV on Mn)", "program": "dft", "known_error": "On oxides and halides with a U in our tests, it told rightly whether a magnet has a net moment or is an antiferromagnet in 158 of 184, missed measured ordered moments by 0.3 μB on average, and gave an order to 10 of 11 that really have none. Its competing phases and elements may have used any of our builds. Put on one zero, their energies agreed within 0.13 meV per atom in nine of ten, but about one magnetic run in fifty ended in another state."}, "notes": ["The moments are spins alone, and a site's is that within a sphere whose radius is about 0.4 of its atom's shortest bond.", "In our tests on five chlorides and bromides, the gap in r²SCAN with a U was up to 1.5 eV too narrow."], "caution": "Some of these results are doubtful; see the notes after them.", "structure": {"cell": {"a": 8.634, "b": 11.741, "c": 9.284, "beta": 111.14}, "sites": [["Cd", "4a", 0, 0, 0], ["Mn", "4e", 0, 0.3196, 0.25], ["In", "4e", 0, 0.6574, 0.25], ["Cl", "4e", 0, 0.9138, 0.25], ["Cl", "8f", 0.1228, 0.2039, 0.1114], ["Cl", "8f", 0.19, 0.4279, 0.4544]], "relaxed_in": "r²SCAN+U+rVV10 (U = 1.7 eV on Mn)", "starting_structure": "a calculated one from the Alexandria database"}, "values": {"magnetic_order": "antiferromagnetic", "kind_of_order_is_decided_in_this_method": true, "net_moment_μB_per_formula_unit": 0.0, "site_moments_μB": {"Mn": [4.34, -4.34]}, "list_of_orders": [{"order": "the ground state's order (spins opposed in all of the Mn–Mn pairs at 5.33 Å and none at 6.28 Å)", "energy_meV_per_magnetic_atom": -0.9}, {"order": "spins opposed in half of the Mn–Mn pairs at 5.33 Å and half at 6.28 Å", "energy_meV_per_magnetic_atom": -0.7}, {"order": "spins opposed in all of the Mn–Mn pairs at 5.33 Å and half at 6.28 Å", "energy_meV_per_magnetic_atom": -0.7}, {"order": "spins opposed in half of the Mn–Mn pairs at 5.33 Å and all at 6.28 Å", "energy_meV_per_magnetic_atom": -0.6}, {"order": "parallel spins", "energy_meV_per_magnetic_atom": 0}]}, "ground_state": {"method": "r²SCAN+U+rVV10", "program": "dft", "energy_above_hull_meV_per_atom": 62}, "notes_on_the_results": {"notes": ["By their coarse meshes of k-points, the list's energies can be several meV off.", "The lowest orders that were compared lie within 1 meV per magnetic atom of each other, so in this method the crystal would order only below about 10 K, if at all, unless other pairs of spins couple more strongly.", "Spins are opposed in all of the Mn–Mn pairs at 5.33 Å and in none at 6.28 Å. The spins form alternating (100) layers, 4.0 Å apart.", "This is the lowest state found from ten collinear starts. The list's distances and energies, per Mn, are from rougher runs with fewer k-points, on the structure relaxed from parallel spins. With the full k-points, and relaxed only where that promised a gain, this state lies 0.9 meV per Mn below parallel spins. Relaxing this order promised next to no gain, so its structure is the one to which the parallel start relaxed. The list leaves out further states, from −0.6 up."]}}